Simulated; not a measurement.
{"formula": "Ba3Y2TcO9", "space_group": "P-3m1", "property": "relaxed structure and formation energy", "method": {"name": "r²SCAN", "program": "dft", "known_error": "On oxides and halides in our tests, it missed measured formation enthalpies by 0.07 eV per atom and volumes by 1% on average. Its competing phases and elements may have used any of our builds. Put on one zero, their energies agreed within 0.13 meV per atom in nine of ten, but about one magnetic run in fifty ended in another state."}, "notes": ["A learned potential took the relaxation's first steps, and DFT finished it. No distortion of lower symmetry was looked for, except any that an order of spins or orbitals brings, so the crystal may be unstable against one.", "The hull is built from a list of measured and predicted phases of these elements, in the same method. Most of those were relaxed by a learned potential and then loosely by DFT, which in a few left the potential's cell as it was.", "In our tests the cohesive energies of 22 transition metals missed by 0.4 eV per atom on average, and a compound carries its elements' errors in proportion.", "The density takes Tc's mass number as 98.", "A label such as Ba1 counts that element's sites, in the structure's order.", "The formation energy is relative to bcc Ba, hcp Y (ferromagnetic in r²SCAN, unlike the real metal; the moments lower that metal by about 40 meV per Y atom), hcp Tc and O₂ molecules.", "Our list of phases has no other structure of this formula, so none was compared.", "Technetium has no stable isotope, so this crystal is radioactive.", "Without a U, r²SCAN can turn an insulating oxide or halide with moments into a metal.", "r²SCAN can give a metal moments that are too large, or that the real one lacks, and can choose the wrong order."], "caution": "Some of these results are doubtful; see the notes after them.", "values": {"formation_energy_eV_per_atom": -2.99, "energy_above_hull_meV_per_atom": 9, "cohesive_energy_eV_per_atom": 6.07, "band_gap_eV": 0.0, "states_at_fermi_level_per_eV_per_atom": 0.15, "unenhanced_sommerfeld_coefficient_mJ_per_K2_per_mol_of_atoms": 0.34, "density_g_per_cm3": 5.99, "volume_Å3_per_atom": 15.38, "magnetic_order": "ferromagnetic", "kind_of_order_is_decided_in_this_method": false, "net_moment_μB_per_formula_unit": 1.0, "dimensions_of_bonding": 3, "is_polar": false, "nearest_neighbours_Å": {"Tc–O": 1.92, "Y–O": 2.15, "Ba–O": 2.9}, "neighbours": {"Ba1": "12 O (6 at 3.01 and 6 at 3.03 Å) [BaO₁₂ cuboctahedron]", "Ba2": "12 O (3 at 2.90, 6 at 3.03 and 3 at 3.08 Å) [BaO₁₂ cuboctahedron]", "Y": "6 O (3 at 2.15 and 3 at 2.31 Å) [YO₆ octahedron]", "Tc": "6 O at 1.92 Å [TcO₆ octahedron]", "O1": "2 Y at 2.15 Å (180° apart) and 4 Ba (2 at 2.90 and 2 at 3.01 Å)", "O2": "1 Tc at 1.92 Å, 1 Y at 2.31 Å and 4 Ba (3 at 3.03 and 1 at 3.08 Å)"}, "shortest_distances_of_other_pairs_Å": {"Ba–Y": 3.59, "Ba–Tc": 3.67}, "lowest_mixture_of_other_formulas": [{"formula": "Ba11Tc4O24", "space_group": "I4_1/a", "share_of_atoms": 0.433, "formation_energy_eV_per_atom": -2.513, "structure_is_by_analogy": true}, {"formula": "BaY2O4", "space_group": "Pnma", "share_of_atoms": 0.233, "formation_energy_eV_per_atom": -3.585, "structure_is_from": "the Materials Project"}, {"formula": "Ba2YTcO6", "space_group": "Fm-3m", "share_of_atoms": 0.222, "formation_energy_eV_per_atom": -2.895, "structure_is_by_analogy": true}, {"formula": "Y2O3", "space_group": "Ia-3", "share_of_atoms": 0.111, "formation_energy_eV_per_atom": -3.871, "structure_is_from": "the Materials Project"}], "energy_above_that_mixture_meV_per_atom": 9}, "structure": {"cell": {"a": 6.026, "c": 7.335}, "sites": [["Ba", "1a", 0, 0, 0], ["Ba", "2d", "1/3", "2/3", 0.317], ["Y", "2d", "1/3", "2/3", 0.8278], ["Tc", "1b", 0, 0, 0.5], ["O", "3e", 0.5, 0, 0], ["O", "6i", 0.1517, 0.8483, 0.6476]], "relaxed_in": "r²SCAN", "before_relaxation": {"source": "a guess, made by putting other elements into another crystal's structure, and relaxing or resizing it with learned potentials", "space_group": "P-3m1", "cell": {"a": 6.012, "c": 7.324}, "sites": [["Ba", "1a", 0, 0, 0], ["Ba", "2d", "1/3", "2/3", 0.3196], ["Y", "2d", "1/3", "2/3", 0.8273], ["Tc", "1b", 0, 0, 0.5], ["O", "3e", 0.5, 0, 0], ["O", "6i", 0.1511, 0.8489, 0.6489]]}}, "notes_on_the_results": {"notes": ["The states at the Fermi level are averaged over about 0.1 eV. Its bands overlap so little that this average may be what gives it most of them, so they and the Sommerfeld coefficient are only rough.", "Through its 12 O, Ba1 shares faces with 6 Ba, 6 Y and 2 Tc, and corners with 12 Ba. Through its 12 O, Ba2 shares faces with 6 Ba, 5 Y and 3 Tc, and corners with 12 Ba. Through its 6 O, Y shares faces with 8 Ba, and corners with 3 Y (Y–O–Y 180°) and 3 Tc. Through its 6 O, Tc shares faces with 8 Ba, and corners with 6 Y.", "The relaxed crystal is itself among the listed phases, one built by analogy with a form of Ba₃Lu₂MoO₉.", "The magnetic order is undecided, since the lowest states are too close to rank with confidence.", "The Tc ions lie on a symmetry axis and, by a rough count from the net moment, may have their d level partly filled. Uniform strains that split it led to no clearly lower state, but no run started from a Jahn–Teller distortion that alternates from ion to ion. So r²SCAN could have missed a gap that needs such a distortion, or an order of the orbitals or charges.", "Any gap is under 0.05 eV, as the valence and conduction bands touch or nearly do. They are at most 0.03 eV apart."]}, "run_times": {"relaxation_and_ground_state": ["The learned potential PET-MAD, first guess at the structure, which DFT may not use (15 atoms): 9 s on 4 vCPUs (AMD EPYC).", "r²SCAN single point, 7 runs (15 atoms): from 8 s (100 k-points, light settings) to 22 s (4×4×4 k-mesh, spin-polarised, light settings) on 4 vCPUs (AMD EPYC), summing to 1.9 min.", "r²SCAN single point, 9 runs (spin-polarised): from 9 s (15 atoms, 192 k-points, light settings) to 1.8 min (60 atoms, 128 k-points) on 16 vCPUs (AMD EPYC), summing to 5.5 min.", "r²SCAN relaxation (15 atoms, 180 k-points, spin-polarised, 5 steps): 18 s on 16 vCPUs (AMD EPYC).", "r²SCAN single point with band energies, 4 runs (15 atoms, 8×8×8 k-mesh, spin-polarised): from 24 s (bands at 6 k-points) to 48 s (bands at 397 k-points) on 16 vCPUs (AMD EPYC), summing to 2.2 min.", "Together these used 2.3 vCPU-hours."]}}